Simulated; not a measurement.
{"material": "amorphous Zn₀.₇Zr₀.₃O₁.₃ on Si", "family": "amorphous insulators on silicon, germanium and other cubic channels", "design": {"channel": "Si", "host": "Zn", "guest": "Zr", "share": 0.3, "nitrogen": 0}, "what": "one cell of amorphous Zn₀.₇Zr₀.₃O₁.₃", "formula": "Zn37Zr16O69", "method": "Quenched from the melt with the learned potential PET-MAD, which also gave the vibrations, and relaxed with its cell in r²SCAN (our DFT code). The gap with vibrations is from one snapshot, so its difference from the gap at rest is noisy. A gap is at Γ. It passes over one filled level for every 20 anions, and up to as many empty ones that are spread over fewer than ten atoms. The optical permittivity is from r²SCAN in VASP.", "check_against_measurements": {"summary": "This method failed its check, against internal photoemission from one group on 12 channels and photoemission from seven groups on silicon. Between channels, a change in the insulator's conduction edge over the channel's valence edge was 0.68 eV off (root mean square), where 0.5 was allowed and predicting no change gives 0.70. A change of insulator was 0.69 eV off for electrons, against 0.64, and 0.87 for holes, against 0.92. Without silica, both were about twice as far off as predicting no change. Against internal photoemission, the conduction edges of insulators other than silica lay 0.5 eV too low on silicon, on average, and 0.5 eV too high on germanium. Barriers for holes were 0.7 eV too high on average, and Al₂O₃'s and HfO₂'s on silicon 0.9 to 2.3 eV too high. Nine of the alloy channels weren't compared, SiGe among them. The channel's gap, which the barrier for electrons subtracts, is unchecked, as are the density, the permittivity and the bonds.", "properties": {}}, "caveats": ["By our own rule, a cell is partly crystallised if its cations' strongest Bragg peak is over half a perfect crystal's. Glassy ones have 0.15 to 0.4 of it, and some lie between.", "The hybrid's gaps of these glasses can miss those of real films by about 2 eV either way. Silica's is 9.9 eV against a measured 8.9 (Afanas'ev and Stesmans, 2000)."], "quench_ps": 14.7, "partly_crystallised": false, "density_g_cm3": 5.253, "optical_permittivity_zz": 4.038, "gap_ev": {"r2scan": 2.48, "hse06": 3.684, "dielectric_dependent_pbe0": 4.397, "dielectric_dependent_pbe0_with_vibrations": 4.056}, "cations": {"Zn": {"anions_around": 4.0, "median_bond_angstrom": 1.994}, "Zr": {"anions_around": 6.188, "median_bond_angstrom": 2.112}}, "largest_force_left_ev_angstrom": 0.033, "structure_from_learned_potential": {"lattice_angstrom": [[11.644, 0.0, 0.0], [0.0, 11.644, 0.0], [0.0, 0.0, 11.644]], "sites_fractional": [["Zr", 0.5479, 0.9039, 0.7235], ["O", 0.8042, 0.9626, 0.2184], ["O", 0.6343, 0.7439, 0.3422], ["O", 0.721, 0.8781, 0.699], ["O", 0.2742, 0.809, 0.3991], ["O", 0.9909, 0.2616, 0.1048], ["O", 0.4115, 0.6792, 0.2729], ["Zn", 0.6632, 0.409, 0.8809], ["O", 0.5589, 0.7264, 0.7927], ["Zr", 0.8043, 0.1971, 0.7697], ["O", 0.4888, 0.8718, 0.5551], ["O", 0.739, 0.261, 0.2351], ["O", 0.6319, 0.6791, 0.555], ["O", 0.1776, 0.9082, 0.9092], ["Zn", 0.2081, 0.5788, 0.0761], ["O", 0.2886, 0.3655, 0.9309], ["Zn", 0.2293, 0.4522, 0.8061], ["Zn", 0.4047, 0.6843, 0.7565], ["Zr", 0.3034, 0.4751, 0.5536], ["Zr", 0.1361, 0.8577, 0.0758], ["O", 0.1462, 0.5548, 0.5443], ["Zn", 0.5893, 0.1118, 0.9253], ["Zr", 0.4739, 0.7525, 0.4267], ["Zn", 0.7026, 0.0977, 0.2283], ["Zn", 0.7023, 0.6796, 0.7123], ["Zr", 0.0181, 0.643, 0.625], ["Zn", 0.7073, 0.4139, 0.3142], ["O", 0.8258, 0.8485, 0.4456], ["O", 0.2075, 0.9889, 0.1722], ["Zn", 0.4181, 0.4144, 0.0105], ["Zn", 0.5749, 0.5251, 0.5515], ["Zn", 0.9442, 0.9761, 0.3236], ["Zr", 0.9171, 0.2854, 0.2612], ["O", 0.3787, 0.2096, 0.7306], ["Zr", 0.9493, 0.5691, 0.1452], ["Zr", 0.5358, 0.2503, 0.6677], ["Zn", 0.1724, 0.2561, 0.3898], ["O", 0.8241, 0.3369, 0.8696], ["O", 0.7192, 0.2806, 0.6317], ["O", 0.9903, 0.6456, 0.796], ["Zn", 0.7024, 0.8976, 0.3413], ["O", 0.4675, 0.9266, 0.3363], ["Zn", 0.457, 0.313, 0.4015], ["O", 0.9814, 0.1866, 0.7698], ["Zr", 0.8885, 0.9046, 0.6117], ["O", 0.0007, 0.1271, 0.2819], ["Zn", 0.32, 0.9165, 0.2665], ["O", 0.3069, 0.5679, 0.72], ["O", 0.2544, 0.7276, 0.0718], ["O", 0.4112, 0.0933, 0.9509], ["Zn", 0.9204, 0.723, 0.9223], ["Zn", 0.9594, 0.1399, 0.5145], ["O", 0.5388, 0.3944, 0.2851], ["Zn", 0.424, 0.5137, 0.2688], ["Zn", 0.6187, 0.7843, 0.9453], ["O", 0.0116, 0.9969, 0.0354], ["O", 0.0913, 0.4701, 0.0901], ["O", 0.9495, 0.6268, 0.452], ["O", 0.2162, 0.3554, 0.6667], ["Zn", 0.6061, 0.3016, 0.1351], ["O", 0.8774, 0.5628, 0.9905], ["O", 0.089, 0.6186, 0.2604], ["Zn", 0.8736, 0.9084, 0.08], ["Zn", 0.0699, 0.5132, 0.4008], ["O", 0.0918, 0.804, 0.6169], ["O", 0.8529, 0.7171, 0.6212], ["O", 0.5759, 0.4087, 0.019], ["O", 0.7235, 0.4942, 0.4572], ["Zn", 0.7249, 0.163, 0.495], ["Zn", 0.689, 0.6985, 0.1829], ["Zr", 0.4915, 0.0325, 0.477], ["O", 0.6584, 0.0483, 0.3894], ["O", 0.3641, 0.8527, 0.7682], ["O", 0.326, 0.0722, 0.4993], ["O", 0.0619, 0.8658, 0.2829], ["Zn", 0.2041, 0.8778, 0.7227], ["O", 0.3963, 0.8966, 0.0889], ["O", 0.9386, 0.4572, 0.6479], ["Zn", 0.7873, 0.9351, 0.8443], ["O", 0.2739, 0.4949, 0.3629], ["Zn", 0.8226, 0.3895, 0.5486], ["O", 0.0581, 0.369, 0.3308], ["O", 0.0971, 0.2191, 0.5386], ["Zr", 0.0632, 0.0508, 0.856], ["O", 0.5711, 0.9401, 0.8926], ["O", 0.8332, 0.6786, 0.252], ["O", 0.4813, 0.4079, 0.607], ["Zr", 0.1118, 0.134, 0.1401], ["O", 0.5909, 0.1351, 0.1089], ["Zn", 0.2038, 0.4027, 0.2195], ["O", 0.5773, 0.6965, 0.0742], ["O", 0.8587, 0.2592, 0.4391], ["Zn", 0.3551, 0.9353, 0.9217], ["O", 0.0634, 0.4155, 0.8421], ["Zn", 0.4231, 0.7363, 0.1167], ["O", 0.8558, 0.4522, 0.2287], ["O", 0.1807, 0.0506, 0.7234], ["O", 0.7623, 0.0876, 0.8907], ["O", 0.2223, 0.2348, 0.2277], ["O", 0.8298, 0.0753, 0.6121], ["O", 0.333, 0.4822, 0.1334], ["O", 0.1533, 0.1687, 0.9619], ["O", 0.6105, 0.2499, 0.8247], ["Zn", 0.469, 0.0347, 0.1018], ["Zn", 0.9791, 0.7367, 0.3218], ["Zn", 0.0502, 0.3277, 0.6855], ["Zn", 0.2421, 0.661, 0.3269], ["O", 0.006, 0.9783, 0.491], ["Zn", 0.0866, 0.3343, 0.9824], ["O", 0.419, 0.6082, 0.504], ["O", 0.95, 0.9348, 0.7788], ["Zr", 0.2519, 0.1761, 0.6157], ["O", 0.5525, 0.0645, 0.6529], ["O", 0.5446, 0.2067, 0.4872], ["Zr", 0.776, 0.6773, 0.4526], ["Zr", 0.8983, 0.4881, 0.831], ["Zn", 0.1357, 0.8786, 0.4538], ["O", 0.9966, 0.7515, 0.0712], ["O", 0.7901, 0.8192, 0.9633], ["Zn", 0.3148, 0.2079, 0.8926], ["O", 0.7311, 0.5317, 0.7833], ["O", 0.3131, 0.3052, 0.4765]]}, "structure_after_r2scan": {"lattice_angstrom": [[11.432, -0.137, -0.008], [-0.137, 11.927, -0.026], [-0.008, -0.026, 11.554]], "sites_fractional": [["Zr", 0.5493, 0.9046, 0.7034], ["O", 0.8236, 0.9626, 0.2241], ["O", 0.6369, 0.7503, 0.3421], ["O", 0.723, 0.8827, 0.6965], ["O", 0.2889, 0.8043, 0.4163], ["O", 0.9809, 0.2499, 0.1043], ["O", 0.4115, 0.6835, 0.2725], ["Zn", 0.66, 0.3989, 0.8784], ["O", 0.5609, 0.7306, 0.7867], ["Zr", 0.8012, 0.1967, 0.7729], ["O", 0.5035, 0.8803, 0.5243], ["O", 0.7373, 0.2529, 0.236], ["O", 0.626, 0.6742, 0.5513], ["O", 0.1868, 0.9175, 0.8921], ["Zn", 0.2085, 0.5664, 0.0561], ["O", 0.3056, 0.3684, 0.932], ["Zn", 0.2344, 0.4493, 0.8128], ["Zn", 0.4018, 0.6861, 0.7541], ["Zr", 0.2993, 0.469, 0.5561], ["Zr", 0.1681, 0.8623, 0.0534], ["O", 0.1447, 0.5535, 0.5509], ["Zn", 0.584, 0.1019, 0.9326], ["Zr", 0.4759, 0.7369, 0.4333], ["Zn", 0.7071, 0.0863, 0.2253], ["Zn", 0.6979, 0.6688, 0.7143], ["Zr", 0.0138, 0.6393, 0.6278], ["Zn", 0.7037, 0.4156, 0.3053], ["O", 0.8404, 0.839, 0.4466], ["O", 0.2042, 0.9923, 0.1698], ["Zn", 0.4296, 0.4161, 0.0246], ["Zn", 0.5784, 0.5154, 0.5482], ["Zn", 0.9649, 0.9823, 0.3337], ["Zr", 0.9159, 0.2813, 0.2652], ["O", 0.3737, 0.2074, 0.7313], ["Zr", 0.9504, 0.5657, 0.1517], ["Zr", 0.5334, 0.2426, 0.6668], ["Zn", 0.1646, 0.2526, 0.3832], ["O", 0.826, 0.3365, 0.8731], ["O", 0.7185, 0.2776, 0.634], ["O", 0.9869, 0.645, 0.7999], ["Zn", 0.7194, 0.8972, 0.3486], ["O", 0.4312, 0.9999, 0.2937], ["Zn", 0.459, 0.3192, 0.4094], ["O", 0.981, 0.19, 0.7703], ["Zr", 0.8885, 0.9038, 0.6152], ["O", 0.0127, 0.1328, 0.2893], ["Zn", 0.2777, 0.9265, 0.3018], ["O", 0.3131, 0.5609, 0.7226], ["O", 0.2534, 0.7117, 0.0399], ["O", 0.4065, 0.096, 0.9637], ["Zn", 0.9246, 0.7247, 0.9299], ["Zn", 0.9556, 0.1405, 0.5294], ["O", 0.5366, 0.4086, 0.2986], ["Zn", 0.4235, 0.5196, 0.2732], ["Zn", 0.6161, 0.7917, 0.9394], ["O", 0.0218, 0.9995, 0.0266], ["O", 0.0869, 0.4646, 0.0941], ["O", 0.951, 0.6271, 0.4529], ["O", 0.216, 0.3548, 0.6713], ["Zn", 0.6225, 0.2749, 0.1155], ["O", 0.8789, 0.5688, 0.9954], ["O", 0.0894, 0.6242, 0.2621], ["Zn", 0.893, 0.9005, 0.086], ["Zn", 0.0701, 0.5144, 0.4019], ["O", 0.0855, 0.8022, 0.6235], ["O", 0.8455, 0.7108, 0.6248], ["O", 0.5894, 0.3996, 0.0283], ["O", 0.7284, 0.4935, 0.4568], ["Zn", 0.7225, 0.1577, 0.4946], ["Zn", 0.6901, 0.7067, 0.1811], ["Zr", 0.4816, 0.0395, 0.4561], ["O", 0.6603, 0.0401, 0.3864], ["O", 0.3677, 0.8506, 0.7455], ["O", 0.3131, 0.0666, 0.5005], ["O", 0.084, 0.8687, 0.3177], ["Zn", 0.2037, 0.8841, 0.7208], ["O", 0.3689, 0.8898, 0.0669], ["O", 0.9357, 0.4598, 0.6517], ["Zn", 0.789, 0.9369, 0.8491], ["O", 0.2701, 0.4985, 0.3659], ["Zn", 0.8213, 0.3861, 0.5473], ["O", 0.0567, 0.3723, 0.3304], ["O", 0.0917, 0.2276, 0.5394], ["Zr", 0.0635, 0.0565, 0.8539], ["O", 0.5592, 0.9402, 0.8791], ["O", 0.8358, 0.6758, 0.252], ["O", 0.482, 0.397, 0.599], ["Zr", 0.1131, 0.1343, 0.1348], ["O", 0.5912, 0.115, 0.1086], ["Zn", 0.2056, 0.4043, 0.2198], ["O", 0.5745, 0.7108, 0.0732], ["O", 0.8567, 0.2553, 0.4412], ["Zn", 0.3777, 0.9408, 0.9038], ["O", 0.0626, 0.4193, 0.8481], ["Zn", 0.4145, 0.7413, 0.1115], ["O", 0.855, 0.4463, 0.2286], ["O", 0.1746, 0.0515, 0.715], ["O", 0.7587, 0.0861, 0.8905], ["O", 0.2234, 0.2409, 0.2193], ["O", 0.8239, 0.0735, 0.6166], ["O", 0.3342, 0.4883, 0.1347], ["O", 0.1526, 0.1782, 0.9584], ["O", 0.6069, 0.2428, 0.8267], ["Zn", 0.435, 0.0351, 0.126], ["Zn", 0.984, 0.7431, 0.3221], ["Zn", 0.0474, 0.3334, 0.6884], ["Zn", 0.2427, 0.6632, 0.33], ["O", 0.0081, 0.9856, 0.5049], ["Zn", 0.0665, 0.3299, 0.9832], ["O", 0.4187, 0.6004, 0.5098], ["O", 0.9508, 0.9378, 0.7805], ["Zr", 0.2453, 0.1769, 0.613], ["O", 0.5457, 0.0642, 0.6477], ["O", 0.5436, 0.2022, 0.4805], ["Zr", 0.7765, 0.6734, 0.4524], ["Zr", 0.8953, 0.4899, 0.8361], ["Zn", 0.1401, 0.8738, 0.4803], ["O", 0.0109, 0.7684, 0.0724], ["O", 0.7921, 0.8216, 0.9653], ["Zn", 0.3204, 0.2129, 0.8985], ["O", 0.725, 0.5238, 0.7846], ["O", 0.3068, 0.3025, 0.4738]]}, "run_times": ["r²SCAN and HSE06 on the channel's crystal in our DFT code (8 atoms): 26 s on 16 vCPUs (Intel Xeon).", "melt, quench and vibrations of the glass with PET-MAD, 6 runs (122 atoms): 2,888 to 3,012 s each on 4 vCPUs (AMD EPYC).", "r²SCAN relaxation of the glass in our DFT code, 6 runs (122 atoms): 126 to 508 s each on 16 vCPUs (AMD EPYC).", "levels of the glass in our DFT code, once with HSE06 and twice with dielectric-dependent PBE0, 6 runs (122 atoms): 383 to 909 s each on 16 vCPUs (AMD EPYC, Intel Xeon).", "melt and quench of the insulator on the channel with PET-MAD, 10 runs (242 atoms): 646 to 1,428 s each on 16 vCPUs (AMD EPYC, Intel Xeon).", "r²SCAN relaxation of the stack in our DFT code, 10 runs (242 atoms): 159 to 606 s each on 16 vCPUs (AMD EPYC, Intel Xeon)."]}